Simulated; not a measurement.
{"formula": "Ti3As2", "space_group": "Pnma", "property": "plasma frequency and Fermi velocity", "method": {"name": "r²SCAN", "program": "The DFT code and BoltzTraP2 26.3.1", "known_error": "In our tests on 28 metals, its plasma frequencies missed the measured ones by 13% in the median and were mostly too high, most of all in the magnets Fe and FeSn, at 1.7 and 2.6 times the measured."}, "notes": ["BoltzTraP2 interpolated the bands from 1229 irreducible k-points. The sums over the Fermi surface are at 300 K, without spin–orbit coupling. The plasma frequency is Drude's, unscreened. All electrons are taken to have one mean free path λ, which isn't calculated. Correlations that make electrons heavier are left out.", "These are the figures of the magnetic order that is given, and can change much with that order."], "caution": "The crystal's structure or ground state is in some doubt; see the notes after the results.", "structure": {"cell": {"a": 9.936, "b": 3.564, "c": 9.349}, "sites": [["Ti", "4c", 0.042, 0.25, 0.1239], ["Ti", "4c", 0.2156, 0.25, 0.7944], ["Ti", "4c", 0.3709, 0.25, 0.0713], ["As", "4c", 0.3062, 0.25, 0.4997], ["As", "4c", 0.4731, 0.25, 0.8226]], "relaxed_in": "r²SCAN", "starting_structure": "a calculated one from the Alexandria database"}, "values": {"plasma_frequency_eV": 1.64, "rms_fermi_velocity_1e5_m_per_s": 1.89, "resistivity_times_mean_free_path_1e-16_ohm_m2": 38.9, "lowest_plasma_frequency_eV": 1.5, "highest_plasma_frequency_eV": 1.86, "resistivity_times_mean_free_path_along_best_axis_1e-16_ohm_m2": 33.6, "resistivity_times_mean_free_path_along_worst_axis_1e-16_ohm_m2": 46.6}, "ground_state": {"method": "r²SCAN", "program": "dft", "energy_above_hull_meV_per_atom": 0, "magnetic_order": "antiferromagnetic"}, "notes_on_the_results": {"notes": ["The plasma frequency is 1.86 eV along c, 1.53 along b and 1.50 along a, with a root mean square of 1.64. On their own k-mesh, these sums have 0.47 states per eV and atom at the Fermi level.", "The resistivity times λ is 33.6 × 10⁻¹⁶ Ω m² along c, 38.6 along b and 46.6 along a, with a harmonic mean of 38.9.", "The remaining notes are on the crystal's structure and ground state.", "Only some starts reach its moments, and DFT often gives such a metal moments that the real one lacks, so this one's may not be real."]}, "run_times": {"this_property": ["r²SCAN single point with band energies, 9 runs (20 atoms, 264 k-points, spin-polarised): from 58 s (bands at 72 k-points) to 2.4 min (bands at 320 k-points) on 16 vCPUs (AMD EPYC), summing to 16 min.", "BoltzTraP2, band interpolation and Boltzmann transport, 4 runs (20 atoms): from 4 s (22 bands, 190 irreducible k-points) to 9 s (22 bands, 1,229 irreducible k-points) on 4 vCPUs (AMD EPYC), summing to 23 s.", "Together these used 4.3 vCPU-hours."]}}